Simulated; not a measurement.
{"formula": "Ba2V(BO3)2", "space_group": "C2/m", "property": "magnetocrystalline anisotropy and orbital moments", "method": {"name": "r²SCAN with spin–orbit coupling, in the projected form, by second variation", "program": "dft", "known_error": "On insulators with first-row d³ or high-spin d⁵ ions in our tests, it missed the measured anisotropy by up to 0.35 meV per magnetic atom. On eight of those in the DFT code, second variation missed by up to 0.13 meV, which was half of that crystal's measured value, and gave the wrong sign for one with a tiny anisotropy. r²SCAN has no unique form for spins that can tilt. On 60 random magnets with small cells, in the DFT code but with older PAW data and coarser k-meshes, the spin–orbit part in its multicollinear form, which we trust less, differed from the projected form's by a median of 21%, and had the other sign for 6. In the projected form, second variation came within 10% of self-consistent runs for 56 of the 58 of those that had both."}, "notes": ["These values belong to the calculated collinear order, which may well not be the real one, and another order would have others.", "Spin–orbit coupling is added to the collinear state by second variation. In r²SCAN the spin moments within atomic spheres are V ±2.26 μB. This calculation leaves out the U, so its moments and gap differ from the ground state's. Without spin–orbit coupling, and on a rough k-mesh, the gap is about 2.4 eV.", "The anisotropy is for 0 K, and includes the dipolar energy. We haven't tested the orbital moments against measurements.", "The remaining notes are on the crystal's structure and ground state.", "In our tests on oxides, the gap in r²SCAN with a U missed measured ones by 0.5 eV on average, and was about as often too wide as too narrow.", "r²SCAN+U can choose the wrong magnetic order, or give one to a crystal that really has none."], "caution": "Some of these results are doubtful; see the notes after them.", "values": {"anisotropy_constant_MJ_per_m3": 0.015, "anisotropy_energy_meV_per_magnetic_atom": 0.013, "easy_axis": "[0.36 0.12 1]", "hard_axis": "[0.50 1 −0.18]", "direction_is_clear_of_the_known_error": false, "orbital_moments_μB": {"spins along [0.36 0.12 1]": {"V": -0.025}, "spins along [−0.59 1 −0.04]": {"V": -0.026}}}, "structure": {"cell": {"a": 9.407, "b": 5.352, "c": 6.343, "beta": 118.47}, "sites": [["Ba", "4i", 0.2168, 0, 0.6785], ["V", "2a", 0, 0, 0], ["B", "4i", 0.4232, 0, 0.2323], ["O", "4i", 0.2654, 0, 0.1912], ["O", "8j", 0.0033, 0.2767, 0.2511]], "relaxed_in": "r²SCAN+U (U = 1 eV on V)", "starting_structure": "a calculated one from the Open Quantum Materials Database"}, "ground_state": {"method": "r²SCAN+U", "program": "dft", "energy_above_hull_meV_per_atom": 0, "magnetic_order": "antiferromagnetic"}, "notes_on_the_results": {"notes": ["In the calculated order, spins are opposed in all of the V–V pairs at 5.35 Å and in half at 5.41 Å. The real crystal's pattern can be another.", "The easiest direction comes out as [0.36 0.12 1]. Spins along [−0.59 1 −0.04] cost 0.0131 meV per magnetic atom more, and along [0.50 1 −0.18], the hardest, 0.0243. The barrier between the first two is K = 0.0149 MJ/m³. K is less than semilocal functionals usually miss by in an insulator, so which direction is easier isn't settled. The order has less symmetry than the crystal, and this is for the domain whose spins are reversed by the shortest step along [110] and kept by that along [1 −1 0].", "In meV per magnetic atom, the energy along [−0.59 1 −0.04] less that along [0.36 0.12 1] is made of +0.0151 from spin–orbit coupling in second variation and −0.0020 from the dipolar fields between the atoms (without a sample's shape). Half the change in each element's spin–orbit energy is Ba +0.0077, V +0.0073, B +0.0001, O +0.0000. That splits what two elements cause together equally between them, and would add up to the first part if second order were exact.", "Orbital moments are means over a site's atoms, projected on orthogonalised (Löwdin) atomic orbitals, in second variation, and positive where parallel to the atom's spin.", "The dipolar part is summed over the spin density of the run without spin–orbit coupling. It leaves out each atom's field on itself, taking an atom to be all the points that lie nearest to it. With touching spheres as the atoms, it would be −0.0034 meV per magnetic atom, in place of −0.0020.", "In its projected form, r²SCAN sees the spin density only along the direction that is being tested, so a tilt of the spins away from that direction has no exchange field.", "The finest k-mesh has 360 points, with a smearing of 0.05 eV. The directions are compared by their free energies at that smearing. The PAW data and the cutoff, of 594 eV, are the defaults of the DFT code.", "The remaining notes are on the crystal's structure and ground state.", "The lowest calculated mixture of competing phases rests on the fitted energy of V, with which that metal's compounds are usually off by 0.1 eV for each of its atoms, and seldom by over 0.3. Alloys and other metal-rich compounds of V are left out in r²SCAN+U, and one of them might lower the mixture."]}, "run_times": {"this_property": ["r²SCAN single point (22 atoms, 45 k-points, spin-polarised): 30 s on 4 vCPUs (Intel Xeon).", "NumPy and SciPy, dipolar sum over the spin density: 12 s on 4 vCPUs (Intel Xeon).", "r²SCAN single point with force-theorem magnetic anisotropy, continued from the converged state (22 atoms, 45 k-points, 360-point k-mesh for the non-self-consistent bands, spin-polarised): 10 min on 4 vCPUs (Intel Xeon).", "Together these used 43 vCPU-minutes."]}}